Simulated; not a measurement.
{"formula": "Sr3CaSn4O12", "space_group": "Pm", "property": "refractive index and optical absorption", "method": {"name": "r²SCAN by independent particles, moved to HSE06's gap, without excitons, local fields, phonons or spin–orbit coupling", "program": "dft", "known_error": "In our tests on 54 crystals with direct gaps over 1.2 eV, it missed the refractive index measured below the gap by 3% on average, while Abbe numbers were about a quarter too high, and absorption near the edge was often only half the measured."}, "notes": ["The onsets share the error of HSE06's gap. In our tests on 31 oxides and halides of Zn, Cd, Ga, In, Ge, Sn or Sb, HSE06's gap was nearly always narrower than the measured one, by 0.55 eV on average.", "The remaining notes are on the crystal's structure and ground state.", "The gap in r²SCAN is typically 20 to 30% too narrow, by our tests."], "structure": {"cell": {"a": 5.672, "b": 8.047, "c": 5.721, "beta": 89.93}, "sites": [["Sr", "1a", 0, 0, 0], ["Sr", "1a", 0.4836, 0, 0.4932], ["Sr", "1b", 0.4975, 0.5, 0.5594], ["Ca", "1b", 0.9841, 0.5, 0.0738], ["Sn", "2c", 0.4922, 0.2523, 0.0279], ["Sn", "2c", 0.993, 0.2517, 0.5307], ["O", "1a", 0.5627, 0, 0.0372], ["O", "1a", 0.9206, 0, 0.5507], ["O", "1b", 0.0632, 0.5, 0.4916], ["O", "1b", 0.4007, 0.5, 0.0158], ["O", "2c", 0.2069, 0.2113, 0.244], ["O", "2c", 0.2836, 0.2151, 0.7393], ["O", "2c", 0.708, 0.288, 0.3127], ["O", "2c", 0.787, 0.299, 0.8224]], "relaxed_in": "r²SCAN", "starting_structure": "a calculated one from the Materials Project"}, "values": {"refractive_index_at_long_wavelengths": 1.93, "electronic_permittivity": 3.71, "refractive_index_at_589_nm": 1.96, "birefringence_at_long_wavelengths": 0.009, "birefringence_at_589_nm": 0.01, "abbe_number": 33, "onset_of_direct_absorption_at_1_per_μm_eV": 4.12, "onset_above_band_gap_eV": 0.44, "onset_of_direct_absorption_at_10_per_μm_eV": 4.56, "direct_absorption_at_589_nm_per_μm": 0, "efficiency_of_an_ideal_solar_cell_0.5_μm_thick_by_direct_absorption_percent": 0.0}, "ground_state": {"method": "r²SCAN", "program": "dft", "energy_above_hull_meV_per_atom": 8, "magnetic_order": "none"}, "notes_on_the_results": {"notes": ["Every transition is moved up by 0.91 eV, which makes the least direct gap 3.75 eV, as in HSE06. The band gap in HSE06 is 3.68 eV, and without phonons nothing is absorbed between the two.", "The transition across r²SCAN's least direct gap, at Γ, is weak: its Kane energy 2|p|²/m is 0.01 eV, as a mean over polarisations. The first transition at that point whose mean Kane energy is 1 eV or more lies 0.36 eV higher.", "Direct absorption that is under 1 per μm, but can still matter in a thick piece, begins at the least direct gap of 3.75 eV.", "Some polarisation reaches 1 per μm at 4.10 eV, and at 4.19 eV all of them do, a spread of 0.09 eV. The first polarisation lies at 18° from c and the last at 14° from a, 87° apart.", "Up to 11 eV, the mean ε₂, smoothed, has a peak of 4.7 at 9.7 eV."]}, "run_times": {"this_property": ["HSE06 single point (20 atoms, 32 k-points): 26 s on 16 vCPUs (AMD EPYC).", "r²SCAN single point with independent-particle optics, 2 runs (20 atoms, 72 k-points): 46 s (1 k-point for the optics, 51 empty bands) and 9.8 min (78 empty bands) on 4 vCPUs (AMD EPYC).", "Together these used 49 vCPU-minutes."]}}